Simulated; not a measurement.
{"formula": "TaMn2Pt", "space_group": "P4/mmm", "property": "electric field gradients and quadrupole couplings", "method": {"name": "r²SCAN", "program": "dft", "known_error": "These runs use the DFT code's usual PAW data, as the ground state did."}, "notes": ["The gradients are for atoms at rest. Vzz is the tensor's principal value of largest size. A coupling is the size of eQVzz/h, for the isotope's tabulated quadrupole moment Q (Stone, IAEA, INDC(NDS)-0833, 2021).", "Spin–orbit coupling is left out, which can move the gradients at and beside Ta and Pt. In our tests it moved some heavy elements' by next to nothing, and Bi's in Bi₂Se₃ by over half.", "We haven't compared a gradient at Pt with measurement, so the known error doesn't cover it.", "The gradients are those of the magnetic state, whose order, uneven filling of the orbitals or slight distortion can give a site a gradient or an asymmetry that the structure's symmetry forbids. Where it makes a site's atoms differ, the largest is given. An NQR line leaves out the hyperfine field of that order, which would split it.", "The remaining notes are on the crystal's structure and ground state.", "The magnetic orders were compared without spin–orbit coupling, which is strong on Ta, and can change which is lowest.", "r²SCAN can give a metal moments that are too large, or that the real one lacks, and can choose the wrong order.", "r²SCAN's large moments on Mn made several metals' volumes over 5% too large in our tests."], "caution": "Some of these results are doubtful; see the notes after them.", "structure": {"cell": {"a": 4.058, "c": 3.565}, "sites": [["Ta", "1a", 0, 0, 0], ["Mn", "2e", 0, 0.5, 0.5], ["Pt", "1c", 0.5, 0.5, 0]], "relaxed_in": "r²SCAN", "starting_structure": "a calculated one from the Alexandria database"}, "values": {"sites": {"Ta": {"Vzz_1e21_V_per_m2": 3.15, "asymmetry": 0.0, "isotope": "181Ta", "quadrupole_coupling_size_MHz": 241, "highest_NQR_line_MHz": 51.7}, "Mn": {"Vzz_1e21_V_per_m2": -1.34, "asymmetry": 0.09, "isotope": "55Mn", "quadrupole_coupling_size_MHz": 10.7, "highest_NQR_line_MHz": 3.2}, "Pt": {"Vzz_1e21_V_per_m2": 4.62, "asymmetry": 0.0, "Vzz_axis": "along c"}}}, "ground_state": {"method": "r²SCAN", "program": "dft", "energy_above_hull_meV_per_atom": 98, "magnetic_order": "ferrimagnetic"}, "notes_on_the_results": {"notes": ["By Löwdin's projections in the DFT code, Pt's d orbitals hold 8.95 electrons, and dxy + dx²−y² − (dxz + dyz)/2 − dz² is −0.11, with z along the axis of Vzz. These counts move charge from anions to cations, so they compare only between sites with like neighbours, and to about 0.03 electron. A positive imbalance makes Vzz more positive, but uneven p orbitals, which aren't counted, often outweigh it.", "The gradient at Pt is what is left of large parts that cancel.", "At Ta and Mn, a coarser mesh of k-points may change the gradient by up to a quarter, or by 0.04 × 10²¹ V/m² where it is small."]}, "run_times": {"this_property": ["r²SCAN single point with electric field gradients (4 atoms, 16,800 k-points, spin-polarised): 50 s on 16 vCPUs (Intel Xeon).", "r²SCAN single point with electric field gradients on a coarser k-mesh as a check (4 atoms, 6,272 k-points, spin-polarised): 73 s on 4 vCPUs (Intel Xeon).", "r²SCAN single point (4 atoms, 3,328 k-points, spin-polarised): 2.0 min on 4 vCPUs (Intel Xeon).", "Together these used 26 vCPU-minutes."]}}